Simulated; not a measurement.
{"formula": "Ca3PdAl3Ge2", "space_group": "P-62m", "property": "plasma frequency and Fermi velocity", "method": {"name": "r²SCAN", "program": "The DFT code and BoltzTraP2 26.3.1", "known_error": "In our tests on 28 metals, its plasma frequencies missed the measured ones by 13% in the median and were mostly too high, most of all in the magnets Fe and FeSn, at 1.7 and 2.6 times the measured."}, "notes": ["BoltzTraP2 interpolated the bands from 112 irreducible k-points. The sums over the Fermi surface are at 300 K, without spin–orbit coupling. The plasma frequency is Drude's, unscreened. All electrons are taken to have one mean free path λ, which isn't calculated. Correlations that make electrons heavier are left out."], "values": {"plasma_frequency_eV": 3.36, "rms_fermi_velocity_1e5_m_per_s": 5.11, "resistivity_times_mean_free_path_1e-16_ohm_m2": 25.4, "lowest_plasma_frequency_eV": 2.87, "highest_plasma_frequency_eV": 3.57, "resistivity_times_mean_free_path_along_best_axis_1e-16_ohm_m2": 23.7, "resistivity_times_mean_free_path_along_worst_axis_1e-16_ohm_m2": 29.7}, "structure": {"cell": {"a": 6.943, "c": 4.394}, "sites": [["Ca", "3f", 0.4245, 0, 0], ["Pd", "1a", 0, 0, 0], ["Al", "3g", 0.7683, 0, 0.5], ["Ge", "2d", "1/3", "2/3", 0.5]], "relaxed_in": "r²SCAN", "starting_structure": "a calculated one from the Open Quantum Materials Database"}, "ground_state": {"method": "r²SCAN", "program": "dft", "energy_above_hull_meV_per_atom": 1, "magnetic_order": "none"}, "notes_on_the_results": {"notes": ["The plasma frequency is 3.57 eV in the ab plane and 2.87 along c, with a root mean square of 3.36. On their own k-mesh, these sums have 0.34 states per eV and atom at the Fermi level.", "The resistivity times λ is 23.7 × 10⁻¹⁶ Ω m² in the ab plane and 29.7 along c, with a harmonic mean of 25.4."]}, "run_times": {"this_property": ["r²SCAN single point with band energies, 2 runs (9 atoms, 324 k-points): 19 s (bands at 48 k-points) and 23 s (bands at 112 k-points) on 4 vCPUs (AMD EPYC).", "r²SCAN single point with band energies (9 atoms, 324 k-points, bands at 320 k-points): 17 s on 16 vCPUs (AMD EPYC).", "BoltzTraP2, band interpolation and Boltzmann transport, 2 runs (9 atoms, 3 bands): 5 s (112 irreducible k-points) and 6 s (48 irreducible k-points) on 4 vCPUs (Intel Xeon).", "Together these used 8.1 vCPU-minutes."]}}